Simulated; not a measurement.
{"formula": "SrGe7P12", "space_group": "R-3", "property": "lattice thermal conductivity", "of": {"temperature_K": 600}, "method": {"name": "the phonons' Boltzmann equation with three-phonon, four-phonon and isotope scattering, and wave-like tunnelling between branches, on forces from r²SCAN", "program": "The DFT code, phono3py 4.13 and FourPhonon 1.3, with our own scripts for the force constants", "known_error": "In our tests near 300 K, some in PBEsol, crystals that were too anharmonic for this method or had imaginary modes came out at 0.3 to 4 times the measured value."}, "notes": ["The crystal is taken as perfectly ordered, and any mixing of its elements on one kind of site, as in a solid solution, would usually lower the conductivity, and greatly if their masses differ widely.", "Wavevectors q are in the reciprocal axes of the conventional cell. After ≡ comes the shortest equivalent one.", "The remaining notes are on the crystal's structure and ground state.", "The gap in r²SCAN is typically 20 to 30% too narrow, by our tests."], "caution": "Some of these results are doubtful; see the notes after them.", "structure": {"cell": {"a": 12.709, "c": 9.214}, "sites": [["Sr", "3a", 0, 0, 0], ["Ge", "3b", 0, 0, 0.5], ["Ge", "18f", 0.0302, 0.429, 0.0465], ["P", "18f", 0.0046, 0.5696, 0.7033], ["P", "18f", 0.0664, 0.8949, 0.6853]], "relaxed_in": "r²SCAN", "starting_structure": "a guess, made by putting other elements into another crystal's structure, and relaxing or resizing it with learned potentials"}, "values": {"conductivity_W_per_m_K": null}, "ground_state": {"method": "r²SCAN", "program": "dft", "energy_above_hull_meV_per_atom": 0, "magnetic_order": "none"}, "notes_on_the_results": {"notes": ["The conductivity isn't settled, since at 600 K the calculated widths of its phonons are on average 9.1% of their frequencies, and we trust this perturbation theory only up to 8%. Without four-phonon scattering, whose calculated rates are unsure once they are so high, the mean width would be 3.3%. The fitted force constants give no imaginary phonon.", "The solution itself came to 0.53 W/(m K), as a mean over directions. That and the figures below may be far off, and count as no values. In our tests, crystals that were too anharmonic mostly came out at 0.4 to 0.9 times their measured conductivities, but CuI at 4 times. The force constants were fitted to the forces in 70 randomly displaced supercells, with Born charges found by perturbation theory with r²SCAN.", "By direction, the solution came to 0.60 W/(m K) in the plane of a and b, and 0.40 along c.", "The heat capacity is 1.86 MJ/(m³ K). In displacements as large as classical thermal motion's, the cubic forces are 22% of the harmonic ones. The strongest bonds set that figure, which says little of a loosely held atom. Over all the modes, most of which carry little heat, the phonons' widths are on average 9.1% of their frequencies, and would be 3.3% without four-phonon scattering. Four-phonon collisions make 27% of the scattering of those that carry the heat.", "Half of the heat is carried by phonons below 110 cm⁻¹, and nine tenths below 185, in a spectrum that reaches 441 and whose widest gap runs from 280 to 316. Half is carried by free paths of over 1.6 nm, in modes that hold 5.6% of the heat capacity. Half is carried by phonons that are faster than 1.2 km/s, and half by those that live longer than 1.4 ps. These medians follow whichever modes still carry the heat, so more scattering can raise them.", "By frequency, in steps of 50 cm⁻¹ from zero, the shares of the heat are 13, 31, 32, 17, 1, 1 and 2%, with 3% above 350. By branch, counted from the lowest at each wavevector, the first 6 carry 0, 2, 11, 8, 7 and 5%, and the other 54 together 68%.", "These are the 8 modes with the largest shares of the heat on this mesh of 375 wavevectors, each with its number of equivalent wavevectors, its frequency, speed and lifetime, and their joint share: branch 3 at q = (1/5, 0, 1/5), ×6, 29 cm⁻¹, 3.0 km/s, 3.6 ps, 2.9%; branch 3 at q = (0, 1/5, 1/5), ×6, 29 cm⁻¹, 2.9 km/s, 3.4 ps, 2.7%; branch 5 at q = (1/5, 1/5, 0), ×6, 57 cm⁻¹, 4.5 km/s, 1.1 ps, 1.6%; branch 4 at q = (1/5, 0, 1/5), ×6, 32 cm⁻¹, 2.6 km/s, 2.0 ps, 1.2%; branch 4 at q = (2/5, −1/5, 2/5), ×6, 56 cm⁻¹, 2.9 km/s, 1.9 ps, 1.0%; branch 4 at q = (1/5, 0, 3/5), ×6, 61 cm⁻¹, 2.2 km/s, 2.6 ps, 0.8%; branch 5 at q = (1/5, 1/5, 1/5), ×6, 64 cm⁻¹, 3.6 km/s, 0.81 ps, 0.7%; branch 2 at q = (1/5, 1/5, 0), ×6, 27 cm⁻¹, 2.0 km/s, 2.1 ps, 0.6%. The modes nearest Γ also stand for the longer waves that the mesh misses, so their shares, and those of the lowest frequencies, depend on the mesh. The four-phonon rates are sampled at random, so the lifetime and share of a mode that is scattered mostly that way can be far off.", "It would be 42% higher without four-phonon scattering, 1% higher with one isotope of each element, and the same by relaxation times. Tunnelling between modes gives 47% of it, or 0.25 W/(m K), which is left out of the shares of the heat above. Our own correction for the longest sound waves, which phono3py's mesh samples poorly, gives 2% of the conductivity. In grains of 100 nm, whose walls scatter every phonon, it is 0.52 W/(m K), or 98% as much. That includes 0.25 W/(m K) of tunnelling, which was calculated again with the walls' scattering added to the modes' widths. Of the heat in those grains, tunnelling aside, half is carried below 111 cm⁻¹ and nine tenths below 186, and the lowest three branches carry 12%. With tunnelling, the conductivity within such a grain is 0.59 W/(m K) along a, 0.59 along b and 0.39 along c. Tunnelling isn't calculated again for the mean values without four-phonon scattering and with one isotope of each element, but is held at 0.25 W/(m K).", "By the fitted force constants, the lowest optical mode at Γ is 19 cm⁻¹, moving the atoms mostly perpendicular to c, with 90% of its kinetic energy on Sr; and the lowest mode of the waves that double the cell, at q = (0, 0, 3/2) ≡ (0, 1, 1/2), is 15 cm⁻¹, moving the atoms mostly perpendicular to c, with 92% of its kinetic energy on Sr. Under 40 cm⁻¹ the fit can be off by tens of cm⁻¹, and can hide a weak instability. A mode can be low because its atoms are heavy, so these shares needn't show which atom is held most loosely.", "At 600 K its phonons are strongly damped. Heat then also shifts their frequencies, which is left out, and can change the value by a third or more.", "A separate calculation of its harmonic spectrum, by frozen waves, found no imaginary mode at its own wavevectors."]}, "run_times": {"this_property": ["Drawing of randomly displaced supercells: 2 s on 4 vCPUs (AMD EPYC).", "r²SCAN single point, 74 runs: from 7 s (60 atoms, 4 k-points) to 54 s (100 atoms, 12 k-points) on 16 vCPUs (AMD EPYC), summing to 24 min.", "r²SCAN DFPT permittivity and Born charges with their ground state (20 atoms, 4×4×4 k-mesh, further k-points of its own for the field's response): 44 s on 16 vCPUs (AMD EPYC).", "phono3py and FourPhonon, phonon Boltzmann transport with three-phonon scattering and randomly sampled four-phonon processes, after a fit of force constants to given forces (20 atoms, 375 three-phonon q-points): 3.7 min on 16 vCPUs (AMD EPYC).", "Together these used 7.5 vCPU-hours."]}}